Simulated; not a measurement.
{"formula": "Y3Sb5O12", "space_group": "I-43m", "property": "electric field gradients and quadrupole couplings", "method": {"name": "r²SCAN", "program": "dft", "known_error": "In our tests on 74 crystals, 83 quadrupole couplings of various elements lay typically 10% from the measured ones, and within 25% four times in five, though small ones can be far off."}, "notes": ["The gradients are for atoms at rest. Vzz is the tensor's principal value of largest size. A coupling is the size of eQVzz/h, for the isotope's tabulated quadrupole moment Q (Stone, IAEA, INDC(NDS)-0833, 2021). A site's number counts its element's sites in the structure's order.", "Spin–orbit coupling is left out, which can move the gradients at and beside Sb. In our tests it moved some heavy elements' by next to nothing, and Bi's in Bi₂Se₃ by over half.", "The remaining notes are on the crystal's structure and ground state.", "The gap in r²SCAN is typically 20 to 30% too narrow, by our tests."], "structure": {"cell": {"a": 10.788}, "sites": [["Y", "12d", 0.25, 0.5, 0], ["Sb", "8c", 0.2424, 0.2424, 0.2424], ["Sb", "12e", 0.2825, 0, 0], ["O", "24g", 0.0999, 0.0999, 0.3968], ["O", "24g", 0.1394, 0.1394, 0.6606]], "relaxed_in": "r²SCAN", "starting_structure": "a calculated one from the Materials Project"}, "values": {"sites": {"Y": {"Vzz_1e21_V_per_m2": -12.1, "asymmetry": 0.0}, "Sb1": {"Vzz_1e21_V_per_m2": -33.3, "asymmetry": 0.0, "Vzz_axis": "along ⟨111⟩", "isotope": "121Sb", "quadrupole_coupling_size_MHz": 437, "highest_NQR_line_MHz": 131}, "Sb2": {"Vzz_1e21_V_per_m2": -39.0, "asymmetry": 0.53, "Vzz_axis": "along ⟨100⟩", "isotope": "121Sb", "quadrupole_coupling_size_MHz": 512, "highest_NQR_line_MHz": 146}, "O1": {"Vzz_1e21_V_per_m2": 7.52, "asymmetry": 0.09, "isotope": "17O", "quadrupole_coupling_size_MHz": 4.65, "highest_NQR_line_MHz": 1.39}, "O2": {"Vzz_1e21_V_per_m2": 7.43, "asymmetry": 0.59, "isotope": "17O", "quadrupole_coupling_size_MHz": 4.6, "highest_NQR_line_MHz": 1.3}}}, "ground_state": {"method": "r²SCAN", "program": "dft", "energy_above_hull_meV_per_atom": 0, "magnetic_order": "none"}, "notes_on_the_results": {"notes": ["By Löwdin's projections, Sb1's p orbital along the axis of Vzz holds 0.88 electrons, and the two across it 0.54 each on average; Sb2's p orbital along the axis of Vzz holds 0.92 electrons, and the two across it 0.54 each on average. These counts move charge from anions to cations, so they compare only between sites with like neighbours, and to about 0.03 electron. In our tests such counts followed large changes of a gradient, but not always those of about 10%."]}, "run_times": {"this_property": ["r²SCAN single point with electric field gradients (40 atoms, 4×4×4 k-mesh): 38 s on 4 vCPUs (AMD EPYC).", "r²SCAN single point (40 atoms, 4×4×4 k-mesh): 61 s on 4 vCPUs (AMD EPYC).", "Together these used 6.6 vCPU-minutes."]}}